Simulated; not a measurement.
{"formula": "LaCoAl11", "space_group": "C2/m", "property": "Bader charges", "method": {"name": "r²SCAN, with Bader's analysis of the density", "program": "our DFT code", "known_error": "In our tests on over 100 crystals, our DFT code's and VASP's mean charges of an element differed by 0.01 e in the median, and by about 0.3 e at most, in perchlorates, where our DFT code's match a calculation with all the electrons."}, "notes": ["Sites are numbered by element in the order of the structure's list, and are given only where an element's atoms differ by 0.05 e or more.", "A Bader charge is not an oxidation state: in a salt it's usually smaller, and in an alloy it also counts how the atoms share the space.", "Our own script averages the atoms' charges, and gives any maximum of the density on a bond between two like atoms of a non-metal or metalloid to those atoms.", "Electrons between the atoms, as in an electride, count as an atom's unless the density has a maximum there.", "The remaining notes are on the crystal's structure and ground state.", "r²SCAN puts the magnetic metals Cr, Fe and Co too low in energy beside many of their compounds, so one that has been made can seem unstable, most of all where that element is among its competing phases."], "values": {"mean_charges_e": {"La": 1.26, "Co": -2.53, "Al": 0.12}, "charges_of_unlike_sites_e": {"Al1": 0.27, "Al2": -0.12, "Al3": 0.01, "Al4": 0.3}, "mean_basin_volumes_Å3": {"La": 22.1, "Co": 22.9, "Al": 15.8}}, "structure": {"cell": {"a": 5.133, "b": 12.57, "c": 7.192, "beta": 109.81}, "sites": [["La", "2a", 0, 0, 0], ["Co", "2d", 0, 0.5, 0.5], ["Al", "2c", 0, 0, 0.5], ["Al", "4e", 0.25, 0.25, 0], ["Al", "8j", 0.1094, 0.3907, 0.238], ["Al", "8j", 0.1893, 0.1734, 0.3619]], "relaxed_in": "r²SCAN", "starting_structure": "a calculated one from the Alexandria database"}, "ground_state": {"method": "r²SCAN", "program": "our DFT code", "energy_above_hull_meV_per_atom": 48, "magnetic_order": "none"}, "run_times": {"this_property": ["Our DFT code, r²SCAN single point with Bader charges (13 atoms, 450 k-points): 34 s on 16 vCPUs (AMD EPYC)."]}}